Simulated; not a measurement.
{"formula": "SrGa2P2", "space_group": "R-3m", "property": "lattice thermal conductivity", "of": {"temperature_K": 300}, "method": {"name": "the phonons' Boltzmann equation with three-phonon, four-phonon and isotope scattering, and wave-like tunnelling between branches, on forces from r²SCAN", "program": "The DFT code, phono3py 4.13 and FourPhonon 1.3, with our own scripts for the force constants", "known_error": "In our test of r²SCAN near 300 K on 44 crystals that are bonded in three dimensions, it lay typically 13% above single crystals' measured values and 50% above polycrystals', and one in ten was off by a factor of 2."}, "notes": ["The conductivity is a mean over directions, for the perfect lattice as it is at 0 K, whether or not that survives to this temperature.", "The force constants were fitted to the forces in 114 randomly displaced supercells, with Born charges found by perturbation theory with r²SCAN.", "The strongest bonds set the cubic forces' share, which says little of a loosely held atom.", "The carriers' medians are weighted by the heat that each mode carries, and that of the free path needn't be the product of the other two. These medians follow whichever modes still carry the heat, so more scattering can raise them.", "Branches are counted from the lowest at each wavevector.", "The phonons' mesh has 2,601 wavevectors, and a listed mode's share of the heat is that of all its equivalent wavevectors together. The modes nearest Γ also stand for the longer waves that the mesh misses, so their shares, and those of the lowest frequencies, depend on the mesh.", "Tunnelling between branches is in the conductivity, and is left out of the shares of the heat and of the medians.", "The grains' walls are taken to scatter every phonon. The values by axis within one grain include tunnelling.", "The crystal is taken as perfectly ordered, and any mixing of its elements on one kind of site, as in a solid solution, would usually lower the conductivity, and greatly if their masses differ widely.", "Wavevectors q are in the reciprocal axes of the conventional cell."], "caution": "The crystal's structure or ground state is in some doubt; see the notes after the results.", "values": {"conductivity_W_per_m_K": 11, "conductivity_by_axis_W_per_m_K": {"a": 12, "b": 12, "c": 9.8}, "isotopically_pure_conductivity_W_per_m_K": 11, "conductivity_in_100_nm_grains_W_per_m_K": 6.8, "conductivity_by_axis_within_one_100_nm_grain_W_per_m_K": {"a": 7.4, "b": 7.4, "c": 5.7}, "frequency_below_which_heat_is_carried_in_100_nm_grains_cm-1": {"50%": 89, "90%": 148}, "percent_of_heat_by_the_lowest_three_branches_in_100_nm_grains": 65, "lattice_thermal_diffusivity_mm2_per_s": 6.5, "isochoric_heat_capacity_MJ_per_m3_K": 1.7, "heat_carriers": {"median_free_path_nm": 52, "median_speed_km_per_s": 2.8, "median_lifetime_ps": 16, "percent_of_heat_capacity_that_carries_half_the_heat": 2.7}, "frequency_below_which_heat_is_carried_cm-1": {"50%": 76, "90%": 134}, "percent_of_heat_by_frequency_cm-1": {"0 to 20": 4, "20 to 40": 18, "40 to 60": 15, "60 to 80": 16, "80 to 100": 22, "100 to 120": 11, "120 to 140": 6, "140 to 160": 5, "over 160": 4}, "percent_of_heat_by_branch": {"1": 27, "2": 25, "3": 22, "4": 5, "5": 6, "6": 3, "7 to 15": 13}, "modes_that_carry_the_most_heat": [{"branch": 1, "at": "q = (1/17, 0, 0)", "equivalent_wavevectors": 6, "frequency_cm-1": 18, "speed_km_per_s": 3.4, "lifetime_ps": 130, "percent_of_heat": 2.3}, {"branch": 3, "at": "q = (1/17, 0, 0)", "equivalent_wavevectors": 6, "frequency_cm-1": 33, "speed_km_per_s": 5.8, "lifetime_ps": 43, "percent_of_heat": 2.3}, {"branch": 2, "at": "q = (1/17, 0, 1/3)", "equivalent_wavevectors": 6, "frequency_cm-1": 23, "speed_km_per_s": 3.2, "lifetime_ps": 160, "percent_of_heat": 2.0}, {"branch": 3, "at": "q = (0, 1/17, 1/3)", "equivalent_wavevectors": 6, "frequency_cm-1": 37, "speed_km_per_s": 5.0, "lifetime_ps": 60, "percent_of_heat": 1.9}, {"branch": 1, "at": "q = (1/17, 0, 1/3)", "equivalent_wavevectors": 6, "frequency_cm-1": 21, "speed_km_per_s": 2.8, "lifetime_ps": 190, "percent_of_heat": 1.8}, {"branch": 2, "at": "q = (1/17, 0, 0)", "equivalent_wavevectors": 6, "frequency_cm-1": 20, "speed_km_per_s": 3.7, "lifetime_ps": 79, "percent_of_heat": 1.7}, {"branch": 1, "at": "q = (1/17, 1/17, 1/3)", "equivalent_wavevectors": 12, "frequency_cm-1": 32, "speed_km_per_s": 3.3, "lifetime_ps": 51, "percent_of_heat": 1.1}, {"branch": 3, "at": "q = (0, 0, 1/3)", "equivalent_wavevectors": 2, "frequency_cm-1": 24, "speed_km_per_s": 5.5, "lifetime_ps": 88, "percent_of_heat": 1.1}], "heat_capacity_weighted_anharmonic_linewidth_percent_of_frequency": 1.1, "cubic_forces_at_classical_thermal_displacements_percent_of_harmonic": 18, "four_phonon_percent_of_heat_carrying_phonons_scattering": 7, "tunnelling_percent_of_conductivity": 1}, "structure": {"cell": {"a": 3.919, "c": 25.236}, "sites": [["Sr", "3a", 0, 0, 0], ["Ga", "6c", 0, 0, 0.4518], ["P", "6c", 0, 0, 0.2523]], "relaxed_in": "r²SCAN", "starting_structure": "a calculated one, made by putting other elements into a structure from the Materials Project or the Crystallography Open Database and relaxing it with the learned potential PET-OMat"}, "ground_state": {"method": "r²SCAN", "program": "dft", "energy_above_hull_meV_per_atom": 12, "magnetic_order": "none"}, "notes_on_the_results": {"notes": ["The conductivity would be 8% higher without four-phonon scattering, and 3% lower in the relaxation-time approximation.", "Our own correction for the longest sound waves, which phono3py's mesh samples poorly, gives 7% of the conductivity.", "By the fitted force constants, the lowest optical mode at Γ is 88 cm⁻¹, moving the atoms mostly perpendicular to c, with 82% of its kinetic energy on Ga and 18% on P; and the lowest mode of the waves that double the cell, at q = (0, 0, 3/2), is 55 cm⁻¹, moving the atoms mostly perpendicular to c, with 43% of its kinetic energy on Sr, 40% on Ga and 17% on P. A mode can be low because its atoms are heavy, so these shares needn't show which atom is held most loosely.", "A separate calculation of its harmonic spectrum, by frozen waves, found no imaginary mode at its own wavevectors.", "The remaining notes are on the crystal's structure and ground state.", "The crystal lies 12 meV per atom above another structure of this formula, one built by analogy with a form of SrGa₂As₂, in space group P2/m.", "In r²SCAN, a gap as narrow as this crystal's is often half the real one, or less."]}, "run_times": {"this_property": ["Drawing of randomly displaced supercells: 1 s on 4 vCPUs (AMD EPYC).", "r²SCAN single point, 114 runs: from 8 s (20 atoms, 15 k-points) to 25 s (30 atoms, 12 k-points) on 4 vCPUs (AMD EPYC), summing to 30 min.", "r²SCAN single point, 4 runs (30 atoms): from 11 s (24 k-points) to 17 s (36 k-points) on 16 vCPUs (AMD EPYC), summing to 55 s.", "r²SCAN DFPT permittivity and Born charges with their ground state (5 atoms, 432 k-points, further k-points of its own for the field's response): 22 s on 16 vCPUs (AMD EPYC).", "phono3py and FourPhonon, phonon Boltzmann transport with three-phonon scattering and randomly sampled four-phonon processes, after a fit of force constants to given forces (5 atoms, 2,601 three-phonon q-points): 2.6 min on 16 vCPUs (AMD EPYC).", "Together these used 3.0 vCPU-hours."]}}